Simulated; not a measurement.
{"title": "H₂O breaking the Si–O back bond of (*O)₃Si(CH₃), on amorphous SiO₂ with 4.1 Si–CH₃ per nm², at site 3", "sort": "cleavage of a back bond", "process": "chemical etching, by neutral molecules or atoms in a vacuum, with no ions, light or solvent", "equation": "(*O)₃Si(CH₃) + H₂O(g) → (*O)₂Si(CH₃)(OH) + *OH", "notation": "A star marks an atom that is bound to the rest of the solid, a dot a dangling bond, and (g) one molecule or atom in the gas.", "surface": "amorphous SiO₂ with 4.1 Si–CH₃ per nm². The values are those of this slab's site 3 alone, and a glass's other sites can differ widely, even with the same formula.", "molecules": ["H₂O, water"], "series": [{"series": "A molecule breaks one of a surface atom's bonds (the proton's relay: none; the surface: amorphous SiO₂ with 4.1 Si–CH₃ per nm²; the site: 3; the bond: to *O (a back bond); the atom's end groups: (CH₃); the atom's bonds to the solid: 3)", "what_changes": "the etchant", "here": "H₂O"}, {"series": "A molecule breaks one of a surface atom's bonds (the etchant: H₂O; the proton's relay: none; the atom's end groups: (CH₃); the atom's bonds to the solid: 3; the kind of bond: one to the solid)", "what_changes": "the surface and its site", "here": "amorphous SiO₂ with 4.1 Si–CH₃ per nm²; site 3; (*O)₃Si(CH₃); bond to *O (a back bond)"}], "method": {"slab": "The slab was cut from a glass that the learned potential PET-MAD-S 1.6 quenched from the melt, and that r²SCAN+rVV10 relaxed to zero stress. Its lower part is held, and the cut bonds there are capped with H or OH. That potential chose which silanols to condense, and annealed the top, and r²SCAN+rVV10 then chose among several forms. CH₃ took the place of every silanol's OH, and one Si bears two. For this record DFT relaxed all but the 34 held atoms of the slab's 113 (Si₂₉C₆H₂₄O₅₄), in a periodic cell of 12.05 by 12.04 Å at 91° (1.45 nm²) that is 25 Å high. The cell's sides and the held atoms' places were set beforehand, with our DFT code, another plane-wave PAW code.", "dft": "Plane-wave PAW DFT in VASP 6.6.1, with a cutoff of 500 eV, the Γ point alone, Gaussian smearing of 0.01 eV and a dipole correction. Each gas is one molecule in a box, at the same cutoff. The PAW datasets are VASP's C_GW_new, H_GW, O_GW_new and Si, whose projectors are applied in real space on slabs. Structures were converged on r²SCAN+rVV10's own forces, to 0.03 eV/Å unless a doubt says otherwise, by our optimiser, in which a learned potential only chooses the next point. Each energy is then a single point from a fresh start, with its total moment held at a whole number. Where a closed shell on a slab had orbitals that polarise easily, or a narrow gap, a start with opposed moments was tried too, and a triplet if that won, if the gap was narrow or, in r²SCAN+rVV10, if one atom had filled and empty levels close together. A molecule with a small gap was tried at other total moments. Other methods began from r²SCAN+rVV10's moments, and on a slab kept an open shell's total. The lowest state is given, and that search can miss a lower one. The values in HSE06-D3(BJ), rev-vdW-DF2 and RPBE are such single points on r²SCAN+rVV10's structures, and not those methods' own minima or saddles. RPBE has no dispersion term, so can put a state that dispersion binds, as it does a large adsorbed molecule, far too high. Short launches in RPBE start each run, seed its spins, and print the charges of r²SCAN+rVV10's orbitals, which they then hold still. Their energies and forces, of which VASP can warn, aren't used. HSE06's exact exchange is on VASP's coarser grid (PRECFOCK = Fast), which by an estimate puts about 1% of such cases off by 0.02 to 0.05 eV, or over 10% of a small value.", "search": "Paths were searched with the potential PET-MAD (PET-MAD-S 1.6, learned from r²SCAN without spin), with D3(BJ) added. From 3 choices of reacting atoms it relaxed 112 poses with the bonds half made, tried to climb from 16 of them to saddles, and drove the bonds from 10 other starts, and found 26 paths, repeats included. 7 of the lowest paths were then tried in DFT. The record gives one that runs downhill from the gas if there is one, and otherwise the lowest, preferring those without side reactions. Each saddle has a negative curvature in DFT, and was followed down on both sides. A lower path, or another reaction altogether, may exist. Any barrier between the gas and the path's start wasn't searched for in DFT. Beside those counts, a second search from 40 new starts, with another learned potential, offered DFT two further paths. The path that is given came from it. The lowest product was also sought by a second search, from new starts.", "clusters": "A value “on a cluster” is the slab's in HSE06-D3(BJ), plus the named method's less HSE06-D3(BJ)'s on CH10O4Si2, which is cut from each structure around the reacting atoms, with H on its 5 cut bonds. A gas is its own cluster. Those runs are PySCF's, all-electron and scalar-relativistic (X2C), with density fitting and no counterpoise correction. The functionals are in x2c-TZVPPall with added diffuse functions, and the VV10 and rVV10 terms are evaluated on densities that were converged without them. CCSD(T) is on restricted Hartree–Fock orbitals in x2c-TZVPPall, with a frozen core, and without the empty natural orbitals that MP2 and HSE06 hardly fill. MP2 adds those orbitals and the step to x2c-QZVPPall with diffuse functions, without extrapolating. Whatever the cluster leaves out, such as most of a molecule's binding by dispersion, stays the hybrid's. As a test of the cut, the change from r²SCAN+rVV10 to HSE06-D3(BJ) in the barrier differs by 0.02 eV between cluster and slab, or 1% of that value. In six steps of deposition, ωB97M-V's values on a cluster lay a mean 0.07 eV (6%) from its values on the whole slab in our DFT code, mostly binding more, and 0.19 eV (25%) for one adsorption.", "zero_point_terms": "They are harmonic, from the vibrations of 12 atoms at and around the reacting bonds, with all the others held. DFT's are from central differences of 0.03 Å, which soften the turning of an X–H, so that a free H₂'s or HF's reads up to about 200i cm⁻¹. "}, "known_errors": ["Where 17 saddles from the same search were set against experiments, mostly for small molecules on silicon and metals, r²SCAN+rVV10's energy from the gas was off by 0.38 eV on average (70% of their mean size), and too low in 16. Against seven measured activation energies of eliminations from silanes, halodisilanes and germanes in the gas, r²SCAN+rVV10 with zero-point terms was off by 0.18 eV on average (8%), and missed our mark on the changes between like reactions (0.28 eV off, or about 100% of their mean size). On those molecules ωB97M-V (7%) and CCSD(T) (5%) met our marks. The highest step of one atom's removal didn't predict the measured activation energies of eight whole etches of Si and SiO₂, and missed our mark. Three of those, all by halogens or their atoms, had a stage for which no path to a stable product was found, and the other five were off by 0.8 eV on average (about 80%). These checks, and any counts of repeated searches, are from calculations in our DFT code, another code. The quickest 26 of 28 steps that were searched afresh in both codes had the same sort of outcome, though in one a search found only a part of the path. Their r²SCAN+rVV10 barriers and other energies differed by a mean 0.018 eV (under 2%), and by at most 0.05 eV but for two reaction energies (0.13 and 0.28 eV), whose searches probably found different products. The other 2 weren't compared.", "In a random 44 steps with a whole barrier, a harder search from another seed moved that by a mean 0.04 eV (3%), and lowered no highest saddle by over 0.05 eV, but in two it found only a barrier 0.3 or 0.5 eV (5 or 48%) higher. Of eight with a partial or stray path, it lowered one by 1.05 eV (75% of those barriers' mean). Of 11 with no barrier, it gave a saddle in one. ", "Energies are electronic ones, extrapolated to no smearing, with no zero-point, thermal or entropy terms and no spin–orbit coupling. They hold for this slab and coverage, and the slab's size wasn't varied for this case."], "doubts": ["This is one patch of 1.5 nm² of one glass, whose sites differ from each other and from other patches'. It has strained small rings, and hollows about 5 Å deep. Its CH₃ are crowded, so taking one off can also release strain."], "reacting_bonds": {"mechanism_searched": "The reacting Si atom gains OH, and the O atom from which it parts gains H.", "site_and_mechanism": "directly", "bonds_to_form": ["Si74–O114", "O63–H115"], "bonds_to_break": ["O114–H115", "Si74–O63"]}, "outcome": "One saddle was found on the path.", "values": [{"quantity": "barrier", "definition": "The energy of the saddle less that of the path's start.", "eV": {"r²SCAN+rVV10": 1.55, "CCSD(T) on a cluster": 1.8, "HSE06-D3(BJ)": 1.65, "rev-vdW-DF2": 1.49, "RPBE": 1.6, "ωB97M-V on a cluster": 1.69}, "agreement": "The slab's 3 methods with dispersion span 0.16 eV, or 10% of r²SCAN+rVV10's value.", "zero_point_term_to_add_eV": {"r²SCAN+rVV10": -0.08}}, {"quantity": "saddle's energy from the gas", "definition": "The energy of the saddle less that of the reactants apart. It's negative where the saddle lies below the gas's level.", "eV": {"r²SCAN+rVV10": 1.14, "CCSD(T) on a cluster": 1.41, "HSE06-D3(BJ)": 1.25, "rev-vdW-DF2": 1.09, "RPBE": 1.5, "ωB97M-V on a cluster": 1.3}, "agreement": "The slab's 3 methods with dispersion agree on the sign, and span 0.16 eV, or 14% of r²SCAN+rVV10's value. RPBE, without dispersion, has the same sign as r²SCAN+rVV10.", "zero_point_term_to_add_eV": {"r²SCAN+rVV10": -0.02}}, {"quantity": "reverse barrier", "definition": "The energy of the saddle less that of the path's end.", "eV": {"r²SCAN+rVV10": 2.25, "CCSD(T) on a cluster": 2.42, "HSE06-D3(BJ)": 2.31, "rev-vdW-DF2": 2.16, "RPBE": 2.56, "ωB97M-V on a cluster": 2.34}, "agreement": "The slab's 3 methods with dispersion span 0.15 eV, or 7% of r²SCAN+rVV10's value.", "zero_point_term_to_add_eV": {"r²SCAN+rVV10": -0.07}}, {"quantity": "adsorption energy", "definition": "The energy of the path's start less that of the reactants apart. It's negative where the gas binds, before it reacts. Only places near the reacting sites were searched.", "eV": {"r²SCAN+rVV10": -0.41, "CCSD(T) on a cluster": -0.38, "HSE06-D3(BJ)": -0.4, "rev-vdW-DF2": -0.4, "RPBE": -0.1, "ωB97M-V on a cluster": -0.39}, "agreement": "The slab's 3 methods with dispersion agree on the sign, and span 0.01 eV, or 2% of r²SCAN+rVV10's value. RPBE, without dispersion, has the same sign as r²SCAN+rVV10.", "zero_point_term_to_add_eV": {"r²SCAN+rVV10": 0.06}}, {"quantity": "reaction energy", "definition": "The energy of the path's end less that of the reactants apart. It's negative where the step releases energy. The product is the minimum in which this path ends, and may not be the lowest.", "eV": {"r²SCAN+rVV10": -1.11, "CCSD(T) on a cluster": -1.01, "HSE06-D3(BJ)": -1.06, "rev-vdW-DF2": -1.07, "RPBE": -1.06, "ωB97M-V on a cluster": -1.04}, "agreement": "The slab's 3 methods with dispersion agree on the sign, and span 0.05 eV, or 5% of r²SCAN+rVV10's value. RPBE, without dispersion, has the same sign as r²SCAN+rVV10.", "zero_point_term_to_add_eV": {"r²SCAN+rVV10": 0.05}}, {"quantity": "reaction energy to the lowest product found", "definition": "The same equation's energy, to the lowest product of a separate search over sites and conformers, which a learned potential proposed and DFT relaxed. No path to that product was calculated. This case's series take this value. Its route or site: directly. In it Si74 is bonded to O114, O63, O77 and C94; O78 is bonded to H115 and Si71; O114 is bonded to H116 and Si74; H115 is bonded to O78.", "eV": {"r²SCAN+rVV10": -1.39, "HSE06-D3(BJ)": -1.37, "rev-vdW-DF2": -1.36, "RPBE": -1.13}, "agreement": "The slab's 3 methods with dispersion agree on the sign, and span 0.03 eV, or 2% of r²SCAN+rVV10's value. RPBE, without dispersion, has the same sign as r²SCAN+rVV10."}], "rate_constants": {"about": "log₁₀ of rates in s⁻¹ over one saddle at one site, by harmonic transition-state theory. Each takes its method's energies, and r²SCAN+rVV10's quantum vibrations of the atoms that the zero-point terms cover, with those under 50 cm⁻¹ raised to that. The spread is that of the methods with dispersion. It isn't the whole error, since tunnelling, other paths, anharmonic motion and the other atoms' entropy are left out. None is given where a barrier is too low for the theory, or from a molecule that the method binds by under 3kT. They haven't been checked against measurements, and aren't rates of growth or etching.", "tables": [{"of": "From the gas over the saddle. It's for a free site and an ideal gas at 1 Torr, and holds while adsorbed molecules mostly desorb again. None is given where they would mostly fill the site.", "rates": [{"celsius": 25, "log10_per_second": {"r²SCAN+rVV10": -16.2, "CCSD(T) on a cluster": -20.7, "HSE06-D3(BJ)": -18.1, "rev-vdW-DF2": -15.3, "RPBE": -22.2, "ωB97M-V on a cluster": -18.9}, "spread_in_decades": 5.4}, {"celsius": 250, "log10_per_second": {"r²SCAN+rVV10": -8.2, "CCSD(T) on a cluster": -10.8, "HSE06-D3(BJ)": -9.2, "rev-vdW-DF2": -7.7, "RPBE": -11.6, "ωB97M-V on a cluster": -9.7}, "spread_in_decades": 3.1}, {"celsius": 600, "log10_per_second": {"r²SCAN+rVV10": -3.8, "CCSD(T) on a cluster": -5.3, "HSE06-D3(BJ)": -4.4, "rev-vdW-DF2": -3.5, "RPBE": -5.8, "ωB97M-V on a cluster": -4.7}, "spread_in_decades": 1.8}]}, {"of": "From the path's start over the saddle. The molecule can desorb instead, so this doesn't rank gases by how readily they react.", "rates": [{"celsius": 25, "log10_per_second": {"r²SCAN+rVV10": -12.8, "CCSD(T) on a cluster": -17.0, "HSE06-D3(BJ)": -14.6, "rev-vdW-DF2": -11.9, "RPBE": null, "ωB97M-V on a cluster": -15.3}, "spread_in_decades": 5.1}, {"celsius": 250, "log10_per_second": {"r²SCAN+rVV10": -2.4, "CCSD(T) on a cluster": -4.7, "HSE06-D3(BJ)": -3.4, "rev-vdW-DF2": -1.8, "RPBE": null, "ωB97M-V on a cluster": -3.8}, "spread_in_decades": 2.9}, {"celsius": 600, "log10_per_second": {"r²SCAN+rVV10": 3.2, "CCSD(T) on a cluster": 1.8, "HSE06-D3(BJ)": 2.6, "rev-vdW-DF2": 3.5, "RPBE": null, "ωB97M-V on a cluster": 2.3}, "spread_in_decades": 1.7}]}, {"of": "Backwards from the path's end over the saddle.", "rates": [{"celsius": 25, "log10_per_second": {"r²SCAN+rVV10": -24.8, "CCSD(T) on a cluster": -27.7, "HSE06-D3(BJ)": -25.9, "rev-vdW-DF2": -23.4, "RPBE": -30.1, "ωB97M-V on a cluster": -26.3}, "spread_in_decades": 4.3}, {"celsius": 250, "log10_per_second": {"r²SCAN+rVV10": -9.1, "CCSD(T) on a cluster": -10.8, "HSE06-D3(BJ)": -9.7, "rev-vdW-DF2": -8.3, "RPBE": -12.1, "ωB97M-V on a cluster": -10.0}, "spread_in_decades": 2.5}, {"celsius": 600, "log10_per_second": {"r²SCAN+rVV10": -0.8, "CCSD(T) on a cluster": -1.8, "HSE06-D3(BJ)": -1.1, "rev-vdW-DF2": -0.3, "RPBE": -2.6, "ωB97M-V on a cluster": -1.3}, "spread_in_decades": 1.5}]}]}, "states": {"about": "All of these are r²SCAN+rVV10's, unless a key names another method. An atom's number is its place in the cell, and a bonded neighbour is any atom within about 1.3 times the sum of the covalent radii, which at a saddle can be a mere contact. Energies count from the surface before the step, with any arriving gas far away. An imaginary wavenumber is from DFT's curvature along a direction that the optimiser's model gave, so its size is roughly a lower limit. Stiff vibrations are the harmonic ones above 1300 cm⁻¹, of the atoms around the reacting bonds alone. A slab's gap and edges are those of the whole thin slab at its k-points, surface states and underside included, so they aren't the material's own. Where a molecule has no bound empty level, its LUMO is a state of its box. The dipole is the whole cell's, and is positive where its positive end is on top. Bader's charges are from VASP's smooth valence density, in basins that critic2 found, and in tests lay up to 0.23 e from those of our DFT code (about 6% of Si's, and 10% of H's). ", "in_order": [{"state": "the surface before the step", "is": "a minimum", "lengths_Å": {"Si74–O63": 1.66}, "stiff_vibrations_per_cm": [1444, 1447, 3038, 3106, 3180], "bonded_neighbours_Å": {"O63": "Si48 1.63, Si74 1.66", "Si74": "O77 1.61, O78 1.64, O63 1.66, C94 1.84"}, "bader_charges_e": {"O63": -1.62, "Si74": 3.13}, "gap_eV": {"r²SCAN+rVV10": 6.14, "HSE06-D3(BJ)": 6.96}, "band_edges_from_the_vacuum_eV": {"r²SCAN+rVV10": {"highest_filled": -7.25, "lowest_empty": -1.11}, "HSE06-D3(BJ)": {"highest_filled": -7.94, "lowest_empty": -0.98}}, "dipole_e_Å": 0.11, "angles_deg": {"Si74–O63–Si48": 126}}, {"state": "the arriving gas", "is": "a molecule of H₂O", "lengths_Å": {"O114–H115": 0.96}, "stiff_vibrations_per_cm": [1629, 3778, 3882], "bonded_neighbours_Å": {"O114": "H115 0.96, H116 0.96", "H115": "O114 0.96"}, "bader_charges_e": {"O114": -1.25, "H115": 0.62}, "homo_lumo_gap_eV": {"r²SCAN+rVV10": 7.19, "HSE06-D3(BJ)": 7.95}}, {"state": "the path's start", "is": "a minimum", "energy_eV": -0.41, "lengths_Å": {"Si74–O114": 3.71, "O63–H115": 2.09, "O114–H115": 0.97, "Si74–O63": 1.68}, "stiff_vibrations_per_cm": [1444, 1446, 1626, 3035, 3106, 3178, 3711, 3812], "bonded_neighbours_Å": {"O63": "Si48 1.63, Si74 1.68", "Si74": "O77 1.61, O78 1.64, O63 1.68, C94 1.83", "O114": "H116 0.96, H115 0.97", "H115": "O114 0.97"}, "bader_charges_e": {"O63": -1.63, "Si74": 3.12, "O114": -1.27, "H115": 0.63, "sum over the atoms from the gas": -0.02}, "gap_eV": {"r²SCAN+rVV10": 5.77, "HSE06-D3(BJ)": 6.85}, "dipole_e_Å": -0.06}, {"state": "the saddle", "is": "a saddle", "energy_eV": 1.14, "lengths_Å": {"Si74–O114": 1.87, "O63–H115": 1.2, "O114–H115": 1.18, "Si74–O63": 2.07}, "angles_deg": {"H115–O114–Si74": 83, "O63–Si74–O114": 68, "O114–H115–O63": 134, "Si74–O63–H115": 74}, "imaginary_wavenumber_per_cm": 660, "stiff_vibrations_per_cm": [1311, 1443, 1448, 1850, 3025, 3104, 3118, 3781], "bonded_neighbours_Å": {"O63": "H115 1.20, Si48 1.61, Si74 2.07", "Si74": "O77 1.62, O78 1.66, O114 1.87, O63 2.07, C94 1.87", "O114": "H116 0.96, H115 1.18, Si74 1.87", "H115": "O114 1.18, O63 1.20"}, "bader_charges_e": {"O63": -1.54, "Si74": 3.11, "O114": -1.38, "H115": 0.67, "sum over the atoms from the gas": -0.06}, "gap_eV": {"r²SCAN+rVV10": 6.07, "HSE06-D3(BJ)": 6.81}, "dipole_e_Å": 0.21}, {"state": "the path's end", "is": "a minimum", "energy_eV": -1.11, "lengths_Å": {"Si74–O114": 1.64, "O63–H115": 0.97, "O114–H115": 2.98, "Si74–O63": 4.06}, "stiff_vibrations_per_cm": [1447, 1455, 3032, 3108, 3128, 3721, 3848], "bonded_neighbours_Å": {"O63": "H115 0.97, Si48 1.62", "Si74": "O78 1.61, O114 1.64, O77 1.65, C94 1.85", "O114": "H116 0.96, Si74 1.64", "H115": "O63 0.97"}, "bader_charges_e": {"O63": -1.48, "Si74": 3.13, "O114": -1.45, "H115": 0.68, "sum over the atoms from the gas": -0.13}, "gap_eV": {"r²SCAN+rVV10": 5.93, "HSE06-D3(BJ)": 6.63}, "dipole_e_Å": 0.29}]}, "structures": {"about": "Positions in Å of the reacting groups and the atoms that hold them, with the vacuum along +z. The minima and saddles are r²SCAN+rVV10's. The slab is periodic in its plane, so two bonded atoms may be printed a cell apart.", "the path's start": "Si48 7.58 2.40 12.01; O63 7.02 2.72 13.51; Si74 7.32 1.82 14.89; O77 6.20 0.67 14.92; O78 8.74 1.00 14.84; C94 7.06 2.78 16.43; O114 4.54 4.18 14.30; H115 5.21 3.75 13.76; H116 3.76 4.24 13.73", "the saddle": "Si48 7.60 2.39 11.98; O63 7.00 2.62 13.46; Si74 7.39 1.76 15.30; O77 6.18 0.69 15.14; O78 8.70 0.95 14.69; C94 7.88 1.85 17.10; O114 6.33 3.29 15.45; H115 6.37 3.26 14.26; H116 5.47 3.05 15.81", "the path's end": "Si48 7.50 2.52 11.98; O63 6.67 3.08 13.26; Si74 8.01 0.67 16.24; O77 6.90 0.44 15.04; O78 9.48 0.35 15.65; C94 7.67 -0.37 17.73; O114 7.94 2.25 16.64; H115 6.60 2.43 13.97; H116 7.14 2.56 17.06"}, "run_times": ["search for the lowest product with the learned potential PET-MAD and D3(BJ) (116 atoms): 541 s on 16 vCPUs (Intel Xeon).", "search for the step's paths with the learned potential PET-MAD and D3(BJ) (116 atoms): 1,229 s on 16 vCPUs (Intel Xeon).", "starts for a second search with the learned potential PET-MAD and D3(BJ) (116 atoms): 675 s on 8 vCPUs (AMD EPYC).", "searches for saddles and their ends with a learned potential, and not DFT (116 atoms): 53 s on one shared H100.", "single points on a second search's paths with the learned potential PET-MAD and D3(BJ) (116 atoms): 117 s on 4 vCPUs (AMD EPYC).", "first guesses at the step's saddles with the learned potential PET-MAD and D3(BJ) (116 atoms): 535 s on 16 vCPUs (AMD EPYC).", "relaxations with a learned potential, and not DFT (116 atoms): 45 s on one shared H100.", "checks of the proposed structures with the learned potential PET-MAD and D3(BJ) (116 atoms): 41 s on 8 vCPUs (AMD EPYC).", "single points of a molecule or a capped cluster in HSE06-D3(BJ), ωB97M-V, r²SCAN+rVV10, in a triple-zeta basis, in PySCF, 5 runs (3 to 17 atoms): 12 to 111 s each on 8 vCPUs (AMD EPYC).", "CCSD(T) of a molecule or a capped cluster in a triple-zeta basis, with MP2 in a quadruple-zeta one, in PySCF, 2 runs (3 to 14 atoms): 6 to 130 s each on 8 vCPUs (AMD EPYC).", "CCSD(T) of a molecule or a capped cluster in a triple-zeta basis, with MP2 in a quadruple-zeta one, in PySCF, 3 runs (17 atoms): 226 to 260 s each on 16 vCPUs (AMD EPYC)."]}